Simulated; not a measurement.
{"formula": "B4C", "space_group": "R-3m", "property": "the elastic constants, and the bulk, shear and Young's moduli", "method": {"name": "small strains, starting from the crystal as relaxed in r²SCAN", "program": "our DFT code", "run_in": "r²SCAN", "as_run": ["Our DFT code strained the relaxed crystal, in r²SCAN."], "in_general": "The cell is strained slightly along each independent direction, its atoms are relaxed, and the elastic constants are read from the stresses, in the ground state's own method and magnetic order. The moduli are Hill's means for a dense polycrystal at 0 K. They say how a perfect crystal gives at first, and nothing of when it yields or breaks. Our DFT code, VASP or ABINIT gives the forces and stresses, and our own scripts fit the constants to them. Outside our DFT code they also relax the atoms, and they correct VASP's stress for its cutoff.", "caveats": ["This is the ideal B₁₂(CCC) structure that was first published. Real boron carbide has mostly B₁₁C icosahedra and C–B–C chains, and a model of that is calculated apart."]}, "notes": ["Our DFT code strained the relaxed crystal, in r²SCAN."], "values": {"bulk_modulus_in_GPa": 234, "shear_modulus_in_GPa": 189, "Young's_modulus_in_GPa": 446}, "structure": {"cell": {"a": 5.632, "c": 12.076}, "sites": [["B", "18h", 0.1079, 0.8921, 0.3861], ["B", "18h", 0.166, 0.834, 0.1404], ["C", "3a", 0, 0, 0], ["C", "6c", 0, 0, 0.1098]], "relaxed_in": "r²SCAN", "starting_structure": "a calculated one from the Materials Project"}, "notes_on_the_results": {"notes": ["Elastic constants in GPa (atoms relaxed under strains of about 1%, x along a and y in the plane of a and b): C₁₁ = 523, C₁₂ = 112, C₁₃ = 71.9, C₃₃ = 547, C₄₄ = 155, C₁₄ = 17.5.", "A polycrystal, by Hill's mean: bulk modulus 234 GPa, shear modulus 189 GPa, Young's modulus 446 GPa, Poisson's ratio 0.18."]}, "run_times": {"this_calculation": ["Our DFT code, r²SCAN relaxation in a fixed cell for the elastic constants, 4 runs (15 atoms, 175 k-points, 5 steps): 7 to 9 s each on 16 vCPUs (Intel Xeon), summing to 33 s.", "Our DFT code, r²SCAN relaxation in a fixed cell for the elastic constants (15 atoms, 175 k-points, 2 steps): 11 s on 4 vCPUs (Intel Xeon).", "Together these used 9.5 vCPU-minutes."]}}